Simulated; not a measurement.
{"formula": "Ba3Sn2S7", "space_group": "P2_1/c", "property": "band gap", "method": {"name": "HSE06, without phonons or spin–orbit coupling, but for the values that name the coupling", "program": "dft", "known_error": "In our tests on 150 semiconductors to which it gave 1 to 4 eV, HSE06 missed the measured gap by 0.3 eV on average, and was up to about 1 eV too narrow in ionic ones."}, "notes": ["The change that spin–orbit coupling makes to the gap is from HSE06 made self-consistent with it."], "values": {"band_gap_eV": 3.33, "gap_type": "direct", "valence_top_at": "Γ", "conduction_bottom_at": "Γ", "least_direct_gap_eV": 3.33, "band_gap_with_spin_orbit_eV": 3.31, "least_direct_gap_with_spin_orbit_eV": 3.31}, "structure": {"cell": {"a": 11.081, "b": 6.77, "c": 18.745, "beta": 100.89}, "sites": [["Ba", "4e", 0.0115, 0.2204, 0.1079], ["Ba", "4e", 0.2416, 0.2227, 0.8342], ["Ba", "4e", 0.4411, 0.2289, 0.6103], ["Sn", "4e", 0.2247, 0.7018, 0.1957], ["Sn", "4e", 0.2945, 0.7021, 0.5032], ["S", "4e", 0.0453, 0.5623, 0.23], ["S", "4e", 0.1733, 0.5802, 0.0667], ["S", "4e", 0.1813, 0.1003, 0.989], ["S", "4e", 0.2524, 0.047, 0.1924], ["S", "4e", 0.2674, 0.6805, 0.8816], ["S", "4e", 0.4059, 0.5297, 0.2467], ["S", "4e", 0.5, 0.7256, 0.5614]], "relaxed_in": "r²SCAN+rVV10", "starting_structure": "a measured one from the Crystallography Open Database"}, "ground_state": {"method": "r²SCAN+rVV10", "program": "dft", "energy_above_hull_meV_per_atom": 9, "band_gap_eV": 2.67, "band_gap_with_spin_orbit_eV": 2.66, "magnetic_order": "none"}, "run_times": {"this_property": ["HSE06 single point with band energies, 2 runs (48 atoms, 4 k-points): 46 s (bands at 1 k-point) and 2.0 min (bands at 8 k-points) on 32 vCPUs (AMD EPYC).", "HSE06+SOC single point with band energies (48 atoms, 4 k-points, bands at 1 k-point): 8.9 min on 32 vCPUs (Intel Xeon).", "Together these used 6.2 vCPU-hours."]}}